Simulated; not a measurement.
{"formula": "Cs3Np2OCl10", "space_group": "C2/m", "property": "Bader charges", "method": {"name": "r²SCAN+U (U = 1 eV on Np), with Bader's analysis of the density", "program": "our DFT code", "known_error": "In our tests on over 100 crystals, our DFT code's and VASP's mean charges of an element differed by 0.01 e in the median, and by about 0.3 e at most, in perchlorates, where our DFT code's match a calculation with all the electrons."}, "notes": ["Sites are numbered by element in the order of the structure's list, and are given only where an element's atoms differ by 0.05 e or more.", "A Bader charge is not an oxidation state: in a salt it's usually smaller, and in an alloy it also counts how the atoms share the space.", "Our own script averages the atoms' charges, and gives any maximum of the density on a bond between two like atoms of a non-metal or metalloid to those atoms.", "The values leave out spin–orbit coupling.", "The remaining notes are on the crystal's structure and ground state.", "The ground state's moments on neptunium are the spins alone, without the orbital moments that spin–orbit coupling brings. The real moments on neptunium, and their order, may be quite different, or they may vanish.", "An order of f orbitals can distort a crystal far more here than it really does.", "With spin–orbit coupling a gap in r²SCAN+U is usually too narrow, so it needn't be nearer the real one than the gap without.", "r²SCAN+U can choose the wrong magnetic order, or give one to a crystal that really has none."], "caution": "The crystal's structure or ground state is in some doubt; see the notes after the results.", "structure": {"cell": {"a": 18.543, "b": 10.965, "c": 10.966, "beta": 90.35}, "sites": [["Cs", "4g", 0, 0.2409, 0], ["Cs", "4h", 0, 0.2419, 0.5], ["Cs", "4i", 0.2498, 0, 0.7512], ["Np", "4i", 0.1408, 0, 0.2517], ["Np", "4i", 0.3638, 0, 0.2497], ["O", "4i", 0.2612, 0, 0.2531], ["Cl", "4i", 0.0001, 0, 0.7508], ["Cl", "4i", 0.136, 0, 0.4897], ["Cl", "4i", 0.1373, 0, 0.0135], ["Cl", "4i", 0.3679, 0, 0.487], ["Cl", "4i", 0.3714, 0, 0.0129], ["Cl", "4i", 0.4995, 0, 0.7486], ["Cl", "8j", 0.1317, 0.263, 0.7518], ["Cl", "8j", 0.1349, 0.2383, 0.2514]], "relaxed_in": "r²SCAN+U (U = 1 eV on Np)", "starting_structure": "a guess, made by putting other elements into another crystal's structure, and relaxing or resizing it with learned potentials"}, "values": {"mean_charges_e": {"Cs": 0.9, "Np": 2.46, "O": -1.03, "Cl": -0.66}, "charges_of_unlike_sites_e": {"Np1": 2.41, "Np2": 2.52, "Cl1": -0.68, "Cl2": -0.69, "Cl3": -0.69, "Cl4": -0.65, "Cl5": -0.66, "Cl6": -0.54, "Cl7": -0.66, "Cl8": -0.69}, "mean_basin_volumes_Å3": {"Cs": 39.0, "Np": 17.5, "O": 17.5, "Cl": 34.9}}, "ground_state": {"method": "r²SCAN+U", "program": "our DFT code", "energy_above_hull_meV_per_atom": 13, "magnetic_order": "ferromagnetic", "kind_of_order_is_decided_in_this_method": false}, "notes_on_the_results": {"notes": ["The basins leave out 7% of the cell, where the density is under 0.001 electrons per bohr³.", "The remaining notes are on the crystal's structure and ground state.", "The crystal's relaxation began in space group I4/mmm with 16 atoms in the primitive cell, and didn't keep that symmetry.", "The magnetic order is undecided, since an order that lay near or below parallel spins in rougher runs has no final run on this structure.", "The ground state's band edges weren't searched for again with spin–orbit coupling, so its gap with that may be too wide."]}, "run_times": {"this_property": ["Our DFT code, r²SCAN+U single point with Bader charges (32 atoms, 36 k-points, spin-polarised): 2.1 min on 16 vCPUs (Intel Xeon)."]}}